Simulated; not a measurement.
{"formula": "Zr4In2CN", "space_group": "P-3m1", "property": "orbital make-up of the electronic states", "method": {"name": "r²SCAN, with Löwdin's projections of the states", "program": "our DFT code", "known_error": "In our tests on 61 crystals, our DFT code and VASP agreed within 0.05 eV on a centre and 1 point on a share nine times in ten, but another choice of orbitals often changes a share by 10 to 60% of itself, and typically moves a centre by 0.1 eV, or by 0.3 for an early metal's d and 0.7 for a metal's p."}, "notes": ["Our DFT code projects the states on free atoms' orbitals, made orthogonal by Löwdin's method, and our own script averages over energy, so counts and shares are approximate.", "A shell's centre is the mean energy of the middle 80% of its filled states, over all its element's atoms, and its marks are the means around their 10% and 90% points. Its count includes its share of the bonds, so a formally empty shell has one too.", "What a shell has below the lowest energy that is counted, as in the 2s bands of N, O and F, is left out, so its count can be short.", "Energies are from the Fermi level, and states are counted down to −12 eV, or −17 for In 5s. A shell may have gaps between its marks, so its centre is a mean and needn't be a level. Weight in a distant band can pull a mark far out, and the centre too.", "Densities of states are of both spins, and are converged to about 5%, except beside narrow peaks and in dips. Those at the Fermi level are averaged over about 0.1 eV, so beside a steep edge they take in its tail.", "The rest of the states lies in shells that aren't named, such as most elements' outer s, or in no orbital, as between the atoms. Most metals' empty p shells aren't projected on, so their neighbours' counts and shares take in part of that weight.", "These states are calculated without spin–orbit coupling, which would split In 5p."], "values": {"filled_shells": {"Zr 4d": {"electrons_per_atom": 2.8, "centre_eV": -2.66, "lower_mark_eV": -6.4, "upper_mark_eV": -0.6}, "In 5s": {"electrons_per_atom": 1.2, "centre_eV": -5.5, "lower_mark_eV": -8.0, "upper_mark_eV": -2.4}, "In 5p": {"electrons_per_atom": 2.2, "centre_eV": -2.51, "lower_mark_eV": -6.4, "upper_mark_eV": -1.0}, "C 2p": {"electrons_per_atom": 3.3, "centre_eV": -3.35, "lower_mark_eV": -4.4, "upper_mark_eV": -2.3}, "N 2p": {"electrons_per_atom": 4.0, "centre_eV": -5.48, "lower_mark_eV": -6.3, "upper_mark_eV": -4.5}}, "states_at_the_fermi_level_per_eV_per_atom": 0.34, "mean_states_per_eV_per_atom_in_ranges_from_the_fermi_level": {"−1.5 to 0 eV": 0.49, "−0.3 to 0 eV": 0.26, "0 to 0.3 eV": 0.4, "0 to 1.5 eV": 0.47}, "shares_at_the_fermi_level_percent": {"Zr 4d": 80, "In 5p": 11, "In 5s": 1, "C 2p": 1, "N 2p": 1, "the rest": 6}, "states_at_the_fermi_level_per_eV_per_atom_of_its_element": {"Zr 4d": 0.55, "In 5s": 0.017, "In 5p": 0.15, "C 2p": 0.031, "N 2p": 0.03}}, "structure": {"cell": {"a": 3.344, "c": 14.838}, "sites": [["Zr", "2d", "1/3", "2/3", 0.0836], ["Zr", "2d", "1/3", "2/3", 0.4188], ["In", "2d", "1/3", "2/3", 0.7476], ["C", "1a", 0, 0, 0], ["N", "1b", 0, 0, 0.5]], "relaxed_in": "r²SCAN", "starting_structure": "a calculated one from the Open Quantum Materials Database"}, "ground_state": {"method": "r²SCAN", "program": "our DFT code", "energy_above_hull_meV_per_atom": 0, "magnetic_order": "none"}, "notes_on_the_results": {"notes": ["Within 1.5 eV of the Fermi level the density of states, per eV and atom and averaged over about 0.1 eV, is highest (1.03) at −1.40 eV. It stays above half of that from −2.28 to −1.02 eV, which reaches beyond those 1.5 eV. Within 1.5 eV of the Fermi level it is lowest (0.24) at −0.25 eV."]}, "run_times": {"this_property": ["Our DFT code, r²SCAN single point with density of states (8 atoms, 432 k-points, 2,645-point k-mesh for the density of states): 13 s on 16 vCPUs (AMD EPYC)."]}}